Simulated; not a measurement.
{"formula": "BaZnGeSe4", "space_group": "Ama2", "property": "band gap under pressure", "method": {"name": "r²SCAN+rVV10, from cells of slightly less and more volume with the shape and atoms relaxed, at 0 K", "program": "dft", "known_error": "In our tests of r²SCAN on nine mostly stiff crystals without moments, the gap's dE/d ln V was on average 1.0 eV from the measured one and its dE/dP 7 meV per GPa, though a soft crystal's error per GPa can be many times that."}, "notes": ["The remaining notes are on the crystal's structure and ground state.", "The gap in r²SCAN+rVV10 is typically 20 to 30% too narrow, by our tests."], "structure": {"cell": {"a": 11.321, "b": 11.262, "c": 6.266}, "sites": [["Ba", "4a", 0, 0, 0], ["Zn", "4b", 0.25, 0.2455, 0.4927], ["Ge", "4b", 0.25, 0.2602, 0.9944], ["Se", "4b", 0.25, 0.0908, 0.7664], ["Se", "4b", 0.25, 0.4178, 0.7475], ["Se", "8c", 0.0867, 0.2548, 0.2306]], "relaxed_in": "r²SCAN+rVV10", "starting_structure": "a calculated one from the Open Quantum Materials Database"}, "values": {"gap_slope_with_pressure_meV_per_GPa": -54.6, "gap_slope_with_log_volume_eV": 1.7, "least_direct_gap_slope_with_log_volume_eV": 1.56, "hydrostatic_bulk_modulus_GPa": 31.2}, "ground_state": {"method": "r²SCAN+rVV10", "program": "dft", "energy_above_hull_meV_per_atom": 0, "band_gap_eV": 1.82, "magnetic_order": "none"}, "notes_on_the_results": {"notes": ["With 2% less and more volume (steps of 0.02 in ln V), and the shape and atoms relaxed, the pressure changes by +0.65 and −0.60 GPa, which is a bulk modulus of 31.2 GPa. Each 1% of volume changes a by 0.40%, b by 0.38% and c by 0.22%.", "The r²SCAN+rVV10 gap changes by −34 meV when squeezed and by +34 meV when stretched, so dE/d ln V is 1.70 eV and dE/dP is −54.6 meV per GPa.", "The least direct gap changes by −31 meV when squeezed and by +31 meV when stretched, so its dE/d ln V is 1.56 eV and its dE/dP is −50.0 meV per GPa."]}, "run_times": {"this_property": ["r²SCAN+rVV10 relaxation in a fixed cell, 6 runs (14 atoms, 108 k-points): from 15 s (1 step) to 45 s (5 steps) on 16 vCPUs (AMD EPYC), summing to 2.9 min.", "r²SCAN+rVV10 single point with band energies, 3 runs (14 atoms, 24 k-points, bands at 23 k-points): 11 to 12 s each on 16 vCPUs (AMD EPYC), summing to 34 s.", "Together these used 55 vCPU-minutes."]}}